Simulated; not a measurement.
{"formula": "Mn4Co11Ge5", "space_group": "R-3m", "property": "plasma frequency and Fermi velocity", "method": {"name": "r²SCAN", "program": "The DFT code and BoltzTraP2 26.3.1", "known_error": "In our tests on 28 metals, its plasma frequencies missed the measured ones by 13% in the median and were mostly too high, most of all in the magnets Fe and FeSn, at 1.7 and 2.6 times the measured."}, "notes": ["BoltzTraP2 interpolated the bands from 4807 irreducible k-points. The sums over the Fermi surface are at 300 K, without spin–orbit coupling. The plasma frequency is Drude's, unscreened. All electrons are taken to have one mean free path λ, which isn't calculated. Correlations that make electrons heavier are left out.", "These are the figures of the magnetic order that is given, and can change much with that order.", "The remaining notes are on the crystal's structure and ground state.", "r²SCAN puts the magnetic metals Cr, Fe and Co too low in energy beside many of their compounds, so one that has been made can seem unstable, most of all where that element is among its competing phases.", "r²SCAN can give a metal moments that are too large, or that the real one lacks, and can choose the wrong order."], "structure": {"cell": {"a": 4.024, "c": 49.3}, "sites": [["Mn", "6c", 0, 0, 0.1999], ["Mn", "6c", 0, 0, 0.4], ["Co", "3a", 0, 0, 0], ["Co", "6c", 0, 0, 0.0487], ["Co", "6c", 0, 0, 0.1501], ["Co", "6c", 0, 0, 0.2499], ["Co", "6c", 0, 0, 0.3489], ["Co", "6c", 0, 0, 0.45], ["Ge", "3b", 0, 0, 0.5], ["Ge", "6c", 0, 0, 0.1001], ["Ge", "6c", 0, 0, 0.2989]], "relaxed_in": "r²SCAN", "starting_structure": "a calculated one from the Materials Project"}, "values": {"plasma_frequency_eV": 4.7, "rms_fermi_velocity_1e5_m_per_s": 5.28, "resistivity_times_mean_free_path_1e-16_ohm_m2": 13.5, "lowest_plasma_frequency_eV": 4.31, "highest_plasma_frequency_eV": 4.89, "resistivity_times_mean_free_path_along_best_axis_1e-16_ohm_m2": 12.0, "resistivity_times_mean_free_path_along_worst_axis_1e-16_ohm_m2": 17.8, "spin_polarisation_of_current_percent": 95}, "ground_state": {"method": "r²SCAN", "program": "dft", "energy_above_hull_meV_per_atom": 3, "magnetic_order": "ferromagnetic"}, "notes_on_the_results": {"notes": ["The plasma frequency is 4.89 eV in the ab plane and 4.31 along c, with a root mean square of 4.70.", "The resistivity times λ is 12.0 × 10⁻¹⁶ Ω m² in the ab plane and 17.8 along c, with a harmonic mean of 13.5.", "The mean plasma frequency is 4.64 eV for the majority spin and 0.77 eV for the minority spin, which add in squares. In these sums the two spins have 0.23 and 0.12 states per eV and atom, with root-mean-square velocities of 6.39 and 1.49 × 10⁵ m/s. With one relaxation time, the current's spin polarisation is 95%, in favour of the majority spin."]}, "run_times": {"this_property": ["r²SCAN single point with band energies, 44 runs (20 atoms, 512 k-points, spin-polarised): from 52 s (bands at 40 k-points) to 2.8 min (bands at 160 k-points) on 16 vCPUs, summing to 74 min.", "BoltzTraP2, band interpolation and Boltzmann transport, 5 runs (20 atoms): from 8 s (25 bands, 40 irreducible k-points) to 26 s (26 bands, 1,633 irreducible k-points) on 4 vCPUs (AMD EPYC), summing to 81 s.", "BoltzTraP2, band interpolation and Boltzmann transport (20 atoms, 26 bands, 4,807 irreducible k-points): 94 s on 32 vCPUs (AMD EPYC).", "Together these used 21 vCPU-hours."]}}